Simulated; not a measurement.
{"formula": "YPd2GeSi", "space_group": "I4mm", "property": "Bader charges", "method": {"name": "r²SCAN, with Bader's analysis of the density", "program": "our DFT code", "known_error": "In our tests on over 100 crystals, our DFT code's and VASP's mean charges of an element differed by 0.01 e in the median, and by about 0.3 e at most, in perchlorates, where our DFT code's match a calculation with all the electrons."}, "notes": ["A Bader charge is not an oxidation state: in a salt it's usually smaller, and in an alloy it also counts how the atoms share the space.", "Our own script averages the atoms' charges, and gives any maximum of the density on a bond between two like atoms of a non-metal or metalloid to those atoms.", "Electrons between the atoms, as in an electride, count as an atom's unless the density has a maximum there."], "structure": {"cell": {"a": 4.177, "c": 10.056}, "sites": [["Y", "2a", 0, 0, 0], ["Pd", "4b", 0, 0.5, 0.2444], ["Ge", "2a", 0, 0, 0.3863], ["Si", "2a", 0, 0, 0.6222]], "relaxed_in": "r²SCAN", "starting_structure": "a calculated one from the Open Quantum Materials Database"}, "values": {"mean_charges_e": {"Y": 1.78, "Pd": -0.76, "Ge": -0.46, "Si": 0.19}, "mean_basin_volumes_Å3": {"Y": 15.6, "Pd": 19.1, "Ge": 18.8, "Si": 15.1}}, "ground_state": {"method": "r²SCAN", "program": "our DFT code", "energy_above_hull_meV_per_atom": 0, "magnetic_order": "none"}, "run_times": {"this_property": ["Our DFT code, r²SCAN single point with Bader charges (5 atoms, 972 k-points): 17 s on 4 vCPUs (AMD EPYC)."]}}